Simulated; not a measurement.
{"formula": "TlAgV2O6", "space_group": "C2/c", "property": "phonon spectrum", "method": {"name": "harmonic phonons by finite displacements in r²SCAN", "program": "The DFT code for the forces and phonopy 4.13 for the interpolation, with our own scripts for the force constants and sums", "known_error": "In our tests of r²SCAN on insulators without moments, the highest optical frequency at Γ, without any longitudinal shift, was typically 1.3% from the measured one (91 crystals) and the entropy at 298 K 1.2% (62), with nine in ten within about 6 and 4%, but one soft polar mode was 30% too low."}, "notes": ["The force constants are from frozen waves at 6 distinct wavevectors, on a superlattice that is at least 11 Å across.", "The LO–TO splitting is from Born charges and ε∞ found by perturbation theory with r²SCAN.", "The optical frequencies at Γ are without the shift of the longitudinal modes.", "The sums over the modes are given whether or not the crystal survives to each temperature, and leave out anharmonicity and thermal expansion.", "An instability between the calculated wavevectors could be missed, as could a weak one to a uniform strain.", "The Debye temperature is that of a Debye spectrum with the same mean frequency, and can lie far from the usual one, which rests on the sound waves.", "Wavevectors q are in the reciprocal axes of the conventional cell.", "The vibrations are calculated without spin–orbit coupling, which can shift them with such heavy atoms.", "The remaining notes are on the crystal's structure and ground state.", "r²SCAN puts Cu's and Ag's filled d levels too high, so such a compound's gap is typically 0.8 to 1.5 eV too narrow, and can close."], "caution": "Some of these results are doubtful; see the notes after them.", "structure": {"cell": {"a": 10.743, "b": 10.184, "c": 5.839, "beta": 103.48}, "sites": [["Tl", "4e", 0, 0.2142, 0.25], ["Ag", "4e", 0, 0.6063, 0.25], ["V", "8f", 0.2139, 0.0822, 0.7834], ["O", "8f", 0.127, 0.4234, 0.1501], ["O", "8f", 0.1553, 0.0115, 0.0198], ["O", "8f", 0.1628, 0.2339, 0.7308]], "relaxed_in": "r²SCAN", "starting_structure": "a measured one from the Crystallography Open Database"}, "values": {"has_imaginary_modes": false, "highest_frequency_cm-1": 963, "optical_frequencies_at_gamma_cm-1": [24, 29, 41, 42, 55, 57, 58, 60, 62, 72, 73, 74, 87, 104, 111, 124, 124, 137, 145, 153, 164, 172, 177, 202, 217, 217, 227, 227, 237, 242, 254, 305, 313, 326, 329, 329, 343, 343, 358, 361, 364, 487, 509, 550, 562, 670, 670, 790, 805, 870, 883, 885, 890, 911, 919, 931, 936], "highest_longitudinal_frequency_at_gamma_cm-1": 961, "frequencies_at_zone_boundary_cm-1": {"q = (1/2, 1/2, 0)": [21, 26, 33, 33, 36, 47, 48, 55, 55, 61, 69, 71, 77, 83, 85, 86, 105, 108, 111, 118, 130, 135, 158, 162, 172, 178, 209, 210, 223, 225, 228, 229, 242, 253, 311, 316, 320, 323, 336, 341, 353, 355, 361, 367, 492, 505, 552, 560, 670, 670, 804, 805, 873, 885, 895, 902, 910, 928, 937, 957], "q = (1/2, 1/2, 1/2)": [24, 32, 37, 41, 42, 43, 51, 58, 61, 65, 68, 80, 81, 84, 85, 95, 102, 104, 126, 130, 149, 156, 164, 174, 191, 193, 200, 200, 216, 218, 222, 227, 261, 276, 277, 282, 324, 333, 336, 343, 353, 354, 360, 361, 512, 513, 528, 528, 756, 774, 781, 789, 877, 878, 891, 893, 924, 927, 929, 938], "q = (0, 0, 1/2)": [24, 24, 32, 32, 41, 41, 45, 45, 59, 59, 64, 64, 84, 84, 93, 93, 118, 118, 132, 132, 158, 158, 169, 169, 193, 193, 203, 203, 215, 215, 228, 228, 261, 261, 278, 278, 324, 324, 341, 341, 348, 348, 368, 368, 514, 514, 528, 528, 756, 756, 812, 812, 878, 878, 886, 886, 925, 925, 931, 931], "q = (1, 0, 0)": [30, 30, 36, 42, 51, 51, 51, 53, 57, 68, 76, 76, 81, 81, 85, 85, 87, 106, 115, 119, 124, 128, 148, 162, 163, 180, 205, 216, 219, 225, 228, 232, 248, 249, 309, 315, 319, 327, 339, 339, 351, 358, 365, 368, 496, 504, 554, 558, 670, 670, 793, 813, 857, 866, 895, 909, 926, 930, 934, 962], "q = (1, 0, 1/2)": [37, 37, 41, 41, 51, 51, 57, 57, 75, 75, 79, 79, 83, 83, 87, 87, 97, 97, 109, 109, 147, 147, 172, 172, 191, 191, 201, 201, 210, 210, 227, 227, 274, 274, 282, 282, 326, 326, 344, 344, 353, 353, 359, 359, 511, 511, 529, 529, 770, 770, 771, 771, 866, 866, 905, 905, 920, 920, 939, 939]}, "dispersion_cm-1": {"(ζ, 0, 0)": {"ζ = 0": [0, 0, 0, 24, 31, 41, 43, 55, 57, 60, 60, 62, 73, 73, 74, 87, 110, 111, 124, 137, 144, 145, 154, 164, 172, 177, 202, 217, 218, 227, 227, 237, 242, 254, 305, 313, 326, 329, 329, 343, 344, 358, 361, 364, 492, 509, 550, 562, 670, 670, 790, 805, 883, 885, 890, 911, 919, 923, 931, 957], "ζ = 1/2*": [22, 27, 35, 37, 43, 45, 49, 53, 56, 64, 65, 66, 69, 72, 86, 88, 109, 112, 117, 122, 138, 140, 156, 157, 163, 180, 203, 219, 222, 228, 229, 230, 243, 253, 306, 314, 323, 326, 337, 341, 352, 356, 358, 368, 495, 506, 551, 560, 670, 670, 792, 809, 871, 872, 895, 909, 925, 926, 929, 960], "ζ = 1": [30, 30, 36, 42, 51, 51, 51, 53, 57, 68, 76, 76, 81, 81, 85, 85, 87, 106, 115, 119, 124, 128, 148, 162, 163, 180, 205, 216, 219, 225, 228, 232, 248, 249, 309, 315, 319, 327, 339, 339, 351, 358, 365, 368, 496, 504, 554, 558, 670, 670, 793, 813, 857, 866, 895, 909, 926, 930, 934, 962]}, "(0, ζ, 0)": {"ζ = 0": [0, 0, 0, 24, 29, 41, 43, 55, 57, 58, 60, 62, 72, 73, 87, 88, 104, 111, 124, 124, 145, 149, 153, 165, 172, 177, 203, 217, 217, 227, 227, 239, 242, 254, 305, 313, 327, 329, 331, 343, 343, 358, 361, 368, 487, 509, 550, 562, 670, 670, 805, 824, 870, 883, 885, 897, 911, 931, 936, 961], "ζ = 1/2*": [15, 23, 30, 34, 41, 43, 47, 53, 58, 58, 68, 69, 73, 76, 84, 85, 104, 113, 116, 121, 126, 138, 146, 163, 175, 179, 209, 210, 219, 225, 227, 232, 246, 251, 313, 317, 318, 323, 337, 340, 347, 360, 361, 367, 491, 506, 552, 560, 670, 670, 800, 818, 864, 877, 892, 909, 910, 930, 934, 963], "ζ = 1": [30, 30, 36, 42, 51, 51, 51, 53, 57, 68, 76, 76, 81, 81, 85, 85, 87, 106, 115, 119, 124, 128, 148, 162, 163, 180, 205, 216, 219, 225, 228, 232, 248, 249, 309, 315, 319, 327, 339, 339, 351, 358, 365, 368, 496, 504, 554, 558, 670, 670, 793, 813, 857, 866, 895, 909, 926, 930, 934, 962]}, "(0, 0, ζ)": {"ζ = 0": [0, 0, 0, 24, 29, 41, 43, 55, 57, 60, 62, 62, 73, 74, 79, 87, 110, 111, 124, 125, 137, 145, 155, 164, 172, 177, 202, 217, 217, 227, 227, 237, 242, 254, 305, 324, 326, 329, 329, 343, 343, 358, 361, 364, 487, 509, 550, 562, 670, 790, 805, 817, 883, 884, 885, 890, 911, 919, 931, 942], "ζ = 1/4*": [13, 20, 24, 29, 40, 42, 45, 48, 55, 59, 61, 67, 70, 89, 95, 103, 109, 121, 133, 137, 142, 142, 158, 163, 170, 175, 199, 217, 220, 224, 226, 236, 239, 262, 294, 307, 327, 329, 338, 341, 343, 350, 364, 368, 493, 512, 539, 551, 704, 780, 811, 816, 879, 879, 885, 893, 918, 919, 930, 939], "ζ = 1/2": [24, 24, 32, 32, 41, 41, 45, 45, 59, 59, 64, 64, 84, 84, 93, 93, 118, 118, 132, 132, 158, 158, 169, 169, 193, 193, 203, 203, 215, 215, 228, 228, 261, 261, 278, 278, 324, 324, 341, 341, 348, 348, 368, 368, 514, 514, 528, 528, 756, 756, 812, 812, 878, 878, 886, 886, 925, 925, 931, 931]}}, "density_of_states": {"bin_width_cm-1": 50, "percent_of_modes": [11, 16, 9, 8, 11, 4, 9, 6, 0, 1, 4, 1, 0, 1, 1, 3, 2, 5, 7, 1]}, "mean_frequency_cm-1": 332, "mean_frequency_by_element_cm-1": {"Tl": 47, "Ag": 78, "V": 396, "O": 401}, "debye_temperature_of_the_mean_frequency_K": 637, "widest_gap_cm-1": 118, "branch_groups": [{"branches": 44, "range_cm-1": [0, 369], "kinetic_energy_percent": {"O": 57, "V": 16, "Ag": 14, "Tl": 14}}, {"branches": 4, "range_cm-1": [487, 562], "kinetic_energy_percent": {"V": 51, "O": 49}}, {"branches": 4, "range_cm-1": [669, 839], "kinetic_energy_percent": {"O": 75, "V": 25}}, {"branches": 8, "range_cm-1": [857, 963], "kinetic_energy_percent": {"O": 77, "V": 23}}], "zero_point_energy_meV_per_atom": 61.8, "vibrational_free_energy_meV_per_atom": {"50 K": 61, "100 K": 56, "200 K": 39, "298 K": 14, "600 K": -100, "1000 K": -306}, "vibrational_entropy_J_per_K_mol_atoms": {"50 K": 5.1, "100 K": 11.4, "200 K": 21.1, "298 K": 28.3, "600 K": 43.3, "1000 K": 55.3}, "isochoric_heat_capacity_J_per_K_mol_atoms": {"50 K": 6.8, "100 K": 11.5, "200 K": 16.6, "298 K": 19.4, "600 K": 22.9, "1000 K": 24.1}, "isochoric_specific_heat_at_298_K_J_per_g_K": 0.38, "mean_on_site_force_constant_N_per_m": {"Tl": 35, "Ag": 48, "V": 744, "O": 231}, "rms_displacement_along_one_axis_at_298_K_Å": null, "rms_displacement_along_one_axis_at_0_K_Å": null, "rms_displacement_by_axis_at_298_K_Å": null}, "ground_state": {"method": "r²SCAN", "program": "dft", "energy_above_hull_meV_per_atom": 0, "magnetic_order": "none"}, "notes_on_the_results": {"notes": ["No mode is imaginary at the wavevectors that were calculated. Between them the interpolation dips to 4i cm⁻¹ in a few modes, which is probably its own error.", "The zone's boundary is listed only where a wave doubles the cell. The softest mode there has 61% of its kinetic energy on Tl, 14% on V, 13% on Ag and 12% on O. Tl moves furthest.", "The displacements are unsettled and may be far off, and the sums at 50 to 200 K are less sure than the rest, since they rest on the longest waves, which the interpolation makes too soft.", "The dispersion's lines are in the reciprocal axes of the conventional cell, and run from Γ up to the wave that doubles the primitive cell. A point with * is interpolated, which is least sure for the lowest branches, and can make a real mode imaginary. At ζ = 0 the longitudinal modes have their shift for that direction. Here the interpolation may well make the lowest modes too soft."]}, "run_times": {"this_property": ["r²SCAN single point, 141 runs: from 14 s (20 atoms, 96 k-points) to 1.9 min (40 atoms, 48 k-points) on 16 vCPUs (AMD EPYC), summing to 93 min.", "r²SCAN DFPT permittivity and Born charges with their ground state (20 atoms, 48 k-points, further k-points of its own for the field's response): 19 s on 16 vCPUs (AMD EPYC).", "phonopy, phonon spectrum and thermal properties from given force constants (20 atoms): 6 s on 4 vCPUs (AMD EPYC).", "phonopy, phonon density of states from given force constants (20 atoms): 3 s on 4 vCPUs (AMD EPYC).", "phonopy, phonon dispersion from given force constants (20 atoms): 1 s on 4 vCPUs (AMD EPYC).", "Together these used 25 vCPU-hours."]}}